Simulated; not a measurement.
{"series": "O between two crystals of Ni2Al3(11-20)", "what_changes": "its amount", "about": "These values are gathered from the members' own records, and the series may have further members that aren't given here. A pair of members is compared in the methods that have both. The methods disagree on it if two put it in opposite orders, each by more than any stated margin, and it's otherwise too close to tell if one is within that margin. Signs are counted likewise. A percentage is null where the mean size is within the margin. Agreement between methods doesn't show that they're right.", "quantities": [{"quantity": "the specific resistance at 300 K, in fΩ m²", "methods_and_checks": ["Landauer transmission at zero bias between perfect leads, by plane-wave DFT, with every method on one structure. The value is 1/G − (1/G₁ + 1/G₂)/2, where G₁ and G₂ are the ballistic conductances of the two leads alone. A join with foreign atoms is in the lowest form that was found with the conductors' faces free to rearrange, and not as a process would leave it. Leads of one conductor are aligned or twinned, so their clean join has no ordinary grain boundary and little or no resistance, whereas two conductors' has its own. Its values can differ twofold between nearly tied forms, or between repeats. This method missed its lab check. On sharp joins of 27 pairs of elemental metals, the main method differed from the resistances measured in cold, mostly sputtered multilayers by a factor of 1.8 on average, with 16 too high, and several off by over threefold. A magnet counted by a quarter of the sum of its two spins' resistances. Without the 4 pairs that mix most in those samples the mean factor was 1.6. Where two pairs' measurements differ by over 75%, it ordered them rightly 83% of the time. Through a layer of h-BN it was many orders of magnitude under the one measurement, whose transferred sheet may not have been in clean contact. We found no usable measurement for a conducting liner, a residue or a compound's join."], "members": [{"member": "about 3 O atoms per nm²", "note": "It has 3.0 per nm². From the bottom up, the repeat's layers of atoms around the O are 6 Al + 4 Ni / 6 Al + 4 Ni / 2 O / 6 Al + 4 Ni / 6 Al + 4 Ni, with 2.0, 1.0, 1.0 and 2.0 Å between their mean heights. The plane there that the fewest bonds between the leads' atoms cross has 97% as many as in the lower crystal, counting a bond as fading from 2.5 to 2.79 Å. Other forms, in r²SCAN: 0.866 (0.11 J/m² higher) and 1.11 (0.11 J/m² higher).", "r²SCAN": 0.841, "PBEsol": 0.782, "LAK": 0.878}, {"member": "about 7.5 O atoms per nm²", "note": "It has 7.4 per nm². From the bottom up, the repeat's layers of atoms around the O are 6 Al + 6 Ni / 6 Al + 3 Ni / 5 O / 6 Al + 1 Ni / 6 Al + 6 Ni, with 2.1, 1.2, 0.9 and 2.1 Å between their mean heights. The plane there that the fewest bonds between the leads' atoms cross has 45% as many as in the lower crystal, counting a bond as fading from 2.5 to 2.79 Å. Other forms, in r²SCAN: 2.58 (0.06 J/m² higher) and 2.53 (0.08 J/m² higher).", "r²SCAN": 2.95, "PBEsol": 2.75, "LAK": 3.08}], "agreement": {"margin": 0.02, "all methods": {"on_each_member's_sign": {"agree": 2, "disagree": 0}, "on_each_pair's_order": {"agree": 1, "disagree": 0}}, "PBEsol against r²SCAN": {"on_each_member's_sign": {"agree": 2, "disagree": 0}, "on_each_pair's_order": {"agree": 1, "disagree": 0}, "mean_difference": -0.13, "mean_absolute_difference_as_percent_of_the_mean_size": 6.8, "mean_absolute_difference_in_changes_between_members_as_percent_of_their_mean_size": 6.7}, "LAK against r²SCAN": {"on_each_member's_sign": {"agree": 2, "disagree": 0}, "on_each_pair's_order": {"agree": 1, "disagree": 0}, "mean_difference": 0.0835, "mean_absolute_difference_as_percent_of_the_mean_size": 4.4, "mean_absolute_difference_in_changes_between_members_as_percent_of_their_mean_size": 4.4}}}, {"quantity": "the least work of separation that was found, with the foreign atoms free to take either face, in J/m²", "methods_and_checks": ["Plane-wave DFT, at 0 K, with the other methods as single points. A join with foreign atoms is in the lowest form that was found with the conductors' faces free to rearrange, and not as a process would leave it. Leads of one conductor are aligned or twinned, so their clean join has no ordinary grain boundary and little or no resistance, whereas two conductors' has its own. Its values can differ twofold between nearly tied forms, or between repeats. The work of separation is the least that was found for a cut at the join, with the foreign atoms free to take any place on either face, so a fast crack may need more. The leads' atoms only relax after each such move, though that can rebuild a face. None comes from or goes to the bulk on parting, so the faces keep any vacancies of the join. Works of adhesion missed our lab check, on 12 similar pairs, nearly all with Cu. Clean cells at 0 K differed from the measurements, most of which were made hot, by 99% of their size on average (10 too high)."], "members": [{"member": "about 3 O atoms per nm²", "note": "It has 3.0 per nm². From the bottom up, the repeat's layers of atoms around the O are 6 Al + 4 Ni / 6 Al + 4 Ni / 2 O / 6 Al + 4 Ni / 6 Al + 4 Ni, with 2.0, 1.0, 1.0 and 2.0 Å between their mean heights. The plane there that the fewest bonds between the leads' atoms cross has 97% as many as in the lower crystal, counting a bond as fading from 2.5 to 2.79 Å.", "r²SCAN": 3.32, "PBEsol": 3.41, "RPBE": 2.63}, {"member": "about 7.5 O atoms per nm²", "note": "It has 7.4 per nm². From the bottom up, the repeat's layers of atoms around the O are 6 Al + 6 Ni / 6 Al + 3 Ni / 5 O / 6 Al + 1 Ni / 6 Al + 6 Ni, with 2.1, 1.2, 0.9 and 2.1 Å between their mean heights. The plane there that the fewest bonds between the leads' atoms cross has 45% as many as in the lower crystal, counting a bond as fading from 2.5 to 2.79 Å.", "r²SCAN": 2.88, "PBEsol": 2.88, "RPBE": 2.22}], "agreement": {"margin": 0.05, "all methods": {"on_each_member's_sign": {"agree": 2, "disagree": 0}, "on_each_pair's_order": {"agree": 1, "disagree": 0}}, "PBEsol against r²SCAN": {"on_each_member's_sign": {"agree": 2, "disagree": 0}, "on_each_pair's_order": {"agree": 1, "disagree": 0}, "mean_difference": 0.045, "mean_absolute_difference_as_percent_of_the_mean_size": 1.5, "mean_absolute_difference_in_changes_between_members_as_percent_of_their_mean_size": 20.5}, "RPBE against r²SCAN": {"on_each_member's_sign": {"agree": 2, "disagree": 0}, "on_each_pair's_order": {"agree": 1, "disagree": 0}, "mean_difference": -0.675, "mean_absolute_difference_as_percent_of_the_mean_size": 21.8, "mean_absolute_difference_in_changes_between_members_as_percent_of_their_mean_size": 6.8}}}]}